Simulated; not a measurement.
{"title": "Diffusion of Pd through CoSi₂, by Si vacancies", "series": ["Guests in CoSi₂, on the Si site", "Pd in silicides, on a non-metal's site"], "method": "Plane-wave PAW DFT in our DFT code, in a neutral periodic cell of the ideal crystal, of fixed size, at 0 K, with no zero-point energy or spin–orbit coupling. The learned potential PET-OMat-S 1.0 proposed starting structures, and gives none of the values. r²SCAN relaxed them with quicker settings: a 2×2×2 k-mesh, a smearing of 0.2 eV, coarser grids, larger cores for a host's late metals, and plane waves that fade out around 390 eV. r²SCAN's energies are single points at those structures, on a 5×5×5 mesh (interpolated from a coarser one) with that cutoff at 510 eV and a search for lower electronic and magnetic states, and are extrapolated from a smearing of 0.1 eV to none. PBEsol, RPBE and optB86b-vdW gave single points on the coarse mesh, with spin only where r²SCAN has moments and with those structures stretched to each one's own lattice, and take r²SCAN's correction for the mesh.", "search": "The potential found 20 forms and tried 113 paths between them. r²SCAN then made 20 relaxations, screened the saddles that could matter by single points, and made 16 climbing-image elastic bands, from bent starts. No saddle's vibrations were calculated. The search allows one vacancy, within 4.8 Å of the guest, and at most one host atom on a wrong site, so it leaves out clusters of vacancies. This is diffusion through the perfect lattice, while in a real film grain boundaries are often much faster.", "definitions": "The migration barrier is the highest saddle of the lowest path found on which the guest can travel without end, over the defect's lowest form. The pair has to travel as a whole, so the vacancy must also get round the guest, or leave it and come back. A binding energy is positive where the two attract. The activation energies are the highest saddle over the lone guest on its site, with and without the cost of making the vacancy, and hold at low temperature while few guests are paired. But where a vacancy costs less than the binding energy, most guests on these sites are paired in equilibrium, so the one with equilibrium vacancies counts from the pair, and equals the migration barrier. Clusters aren't allowed for. A guest that prefers another sort of site has to pay that difference too. A removed host atom goes to a reservoir at either of two limits. Each is where the host meets that pure element (hexagonal close-packed Co; diamond-cubic Si) or, if that comes first, where the other element's vacancies cost nothing. Each method has its own limits, which are named as in r²SCAN. These are outer bounds, which ignore antisites, the host's other compounds and any that the guest would form. A relaxation volume is by how much the defect would swell a free crystal, and directions are on the conventional cell's three axes.", "known_errors": "Against measurements, the main method's activation energies with equilibrium vacancies, taken at a pure element's chemical potential or midway between the two and not at these records' narrower limits, were 51% off on average (2.25 eV, and at worst 101% too high, for Mo in MoSi₂) for 10 cases in TiC, ZrC, NbC, NiAl, MoSi₂, TiSi₂, CoSi₂ and TiN, and 9 were too high. That misses our mark for the values. The other functionals erred alike. The cell's size and the search's limits explain a part. The rest, which wasn't tested, is probably that real samples are off stoichiometry, and diffuse by clusters of defects or along boundaries. So diffusion in a real film may be many decades faster. The barrier wasn't checked apart from the other terms. In tests, a final mesh 1.6 times as dense moved 9 barriers by 0.01 eV on average (0.4% of their size, and 0.03 eV at most), and 21 vacancies' formation energies by 0.03 eV on average (1.4% of their size, and 0.13 eV at most). Cells of twice the size moved 14 barriers by 0.09 eV on average (3.0% of their size, and 0.39 eV at most), and 12 vacancies' formation energies by 0.07 eV on average (2.3% of their size, and 0.29 eV at most). VASP in our DFT code's place moved 7 barriers by 0.01 eV on average (0.3% of their size, and 0.02 eV at most), and 4 vacancies' formation energies by 0.01 eV on average (0.3% of their size, and 0.02 eV at most). The search can miss a lower path or form. Of 53 routes that a test searched again, twice as hard and with other potentials, 4 ended with a saddle or a resting form over 0.1 eV lower, and 2 with one that much higher, by up to 23% of the barrier. Binding energies are less sure in proportion. The denser mesh moved 7 of them by 0.03 eV on average (9% of their size, and 0.06 eV at most), and the larger cells moved 10 by 0.04 eV (10%, and 0.14 eV at most).", "doubts": ["Some of these results are doubtful; see the notes after them."], "host": {"name": "CoSi₂", "structure": "fluorite", "space_group": "Fm-3m (225)", "r²SCAN lattice constants, Å": [5.316, 5.316, 5.316], "r²SCAN bulk modulus, GPa": 197, "supercell": "192 sites, at least 15.04 Å from their images", "formation energy, eV per atom": {"r²SCAN": -0.41, "PBEsol": -0.58, "RPBE": -0.41, "optB86b-vdW": -0.45}, "r²SCAN mean Bader charges, e": {"Co": -1.16, "Si": 0.58}, "r²SCAN chemical potentials, in eV from the pure elements'": {"Co-rich": {"Co": 0.0, "Si": -0.62}, "Si-rich": {"Co": -1.23, "Si": 0.0}}}, "values": {"migration barrier, eV": {"r²SCAN": 1.81, "PBEsol": 1.81, "RPBE": 1.61, "optB86b-vdW": 1.56}, "vacancy's formation energy, eV": {"against pure Si": {"r²SCAN": 2.34, "PBEsol": 2.58, "RPBE": 2.0, "optB86b-vdW": 2.21}, "Co-rich": {"r²SCAN": 1.73, "PBEsol": 1.71, "RPBE": 1.38, "optB86b-vdW": 1.54}, "Si-rich": {"r²SCAN": 2.34, "PBEsol": 2.58, "RPBE": 2.0, "optB86b-vdW": 2.21}}, "activation energy with equilibrium vacancies, eV": {"Co-rich": {"r²SCAN": 2.64, "PBEsol": 2.64, "RPBE": 2.2, "optB86b-vdW": 2.42}, "Si-rich": {"r²SCAN": 3.25, "PBEsol": 3.51, "RPBE": 2.82, "optB86b-vdW": 3.09}}, "binding energy of the lowest pair, eV": {"r²SCAN": 0.9, "PBEsol": 0.87, "RPBE": 0.79, "optB86b-vdW": 0.68}, "activation energy at a fixed concentration of vacancies, eV": {"r²SCAN": 0.91, "PBEsol": 0.93, "RPBE": 0.82, "optB86b-vdW": 0.88}, "r²SCAN binding energy of a pair 4.6 Å apart, partly with the quicker settings, eV": 0.02, "the path's highest hop that moves the guest": {"in which": "an atom of Co moves 2.54 Å and the guest moves 1.49 Å", "its top over the lowest pair, eV": {"r²SCAN": 1.77, "PBEsol": 1.81, "RPBE": 1.65, "optB86b-vdW": 1.56}}, "directions": "That barrier is for travel within the (0 1 0) plane or any equivalent. A vacancy that goes further than 4.8 Å from the guest wasn't tried, and might open more directions at that barrier.", "migration barrier in all three dimensions (an upper bound), eV": {"r²SCAN": 1.87, "PBEsol": 1.82, "RPBE": 1.61, "optB86b-vdW": 1.56}, "agreement": "r²SCAN, PBEsol, RPBE and optB86b-vdW put the migration barrier from 1.56 to 1.81 eV, a spread of 14% of r²SCAN's value."}, "rates": {"about": "Each is log₁₀ of a rate in s⁻¹, as ν exp(−E/kT) with that functional's energy. ν is 6.1 THz, the frequency in a sine-shaped well of the limiting hop's r²SCAN height, length and mass. That leaves out the entropy and the number of equivalent hops, which can add two or more decades, and an error of 0.1 eV is 0.75 decades at 400 °C.", "one pair's passages over the highest saddle": {"100 °C": {"r²SCAN": -11.6, "PBEsol": -11.6, "RPBE": -8.9, "optB86b-vdW": -8.3}, "400 °C": {"r²SCAN": -0.7, "PBEsol": -0.7, "RPBE": 0.7, "optB86b-vdW": 1.1}, "800 °C": {"r²SCAN": 4.3, "PBEsol": 4.3, "RPBE": 5.2, "optB86b-vdW": 5.5}}}, "the lowest form, in r²SCAN": {"form": "The guest is on a site of Co, 0.54 Å from its centre. Empty or shared sites: Si (1.9 Å from the guest), Si (1.9 Å from the guest). An atom of Co (2.6 Å from the guest) lies off the sites, 2.27 Å from an atom of Si.", "guest's nearest atoms' distances, Å": {"Si": [2.41, 2.41, 2.49, 2.5, 2.75, 2.75], "Co": [2.57, 2.96]}, "guest's Bader charge, e": -0.78, "guest's Bader volume, Å³": 19.3, "guest's moment, μB": 0.0, "relaxation volume, Å³": -5.3, "atoms around the guest (x y z from it, Å)": "Si -1.36 1.75 0.95; Si 1.36 1.75 0.95; Si 1.38 -1.02 -1.81; Si -1.39 -1.02 -1.81; Co 0.00 -2.51 -0.53; Si 1.32 1.66 -1.76; Si -1.32 1.66 -1.76; Co 0.00 -2.16 2.02; Co 2.53 0.20 2.11; Co -2.53 0.20 2.11; Co 2.55 -2.28 -0.36; Co -2.55 -2.29 -0.37"}, "the highest saddle, in r²SCAN": {"on a hop in which": "an atom of Si moves 2.87 Å", "guest's nearest atoms' distances, Å": {"Si": [2.35, 2.35, 2.46, 2.9, 3.03], "Co": [2.5, 2.5, 2.58, 2.61]}, "guest's Bader charge, e": -0.76, "guest's Bader volume, Å³": 17.6, "guest's moment, μB": 0.0, "relaxation volume, Å³": -3.7, "atoms around the guest (x y z from it, Å)": "Si -0.33 2.28 0.43; Si 2.22 0.76 -0.20; Si -0.33 -0.53 -2.38; Co -1.59 0.86 1.73; Co 1.11 -1.97 -1.08; Co 1.19 -1.69 1.53; Co -1.51 -1.88 -1.00; Si -2.84 -0.52 0.33; Si -0.20 -0.48 2.98; Si -0.31 2.17 -2.34; Si -0.25 -3.18 0.39"}, "path": {"about": "Energies here are r²SCAN's with the quicker settings, over form A, which is the lowest with the final ones. These hops can be repeated without end, and each round advances the guest by 2.66 Å along [1 0 0] on average.", "forms": {"A": {"energy, eV": 0.0, "form": "The guest is on a site of Co, 0.54 Å from its centre. Empty or shared sites: Si (1.9 Å from the guest), Si (1.9 Å from the guest). An atom of Co (2.6 Å from the guest) lies off the sites, 2.27 Å from an atom of Si."}, "B": {"energy, eV": 0.41, "form": "The guest is on a site of Co, 0.26 Å from its centre. Empty or shared sites: Si (2.1 Å from the guest), Si (2.2 Å from the guest). An atom of Co (2.7 Å from the guest) lies off the sites, 2.35 Å from an atom of Si."}, "C": {"energy, eV": 0.57, "form": "The guest lies off the sites, 0.84 Å from the nearest. Empty or shared sites: Si (0.8 Å from the guest), Co (1.5 Å from the guest), Si (3.1 Å from the guest). An atom of Co (3.7 Å from the guest) lies off the sites, 2.33 Å from an atom of Si."}, "D": {"energy, eV": 0.13, "form": "The guest lies off the sites, 0.91 Å from the nearest. Empty or shared sites: Co (0.9 Å from the guest), Si (1.6 Å from the guest), Si (1.7 Å from the guest). An atom of Co (2.9 Å from the guest) lies off the sites, 2.35 Å from an atom of Si."}, "E": {"energy, eV": 0.89, "form": "The guest is on a site of Si, 0.1 Å from its centre. Empty site: Si (2.6 Å from the guest)."}}, "hops": [{"from": "A", "to": "B", "in which": "an atom of Si moves 2.87 Å", "top, eV": 1.79}, {"from": "B", "to": "C", "in which": "the guest moves 1.3 Å", "top, eV": 0.62}, {"from": "C", "to": "D", "in which": "an atom of Si moves 2.72 Å", "top, eV": 1.38}, {"from": "D", "to": "E", "in which": "an atom of Co moves 2.54 Å and the guest moves 1.49 Å", "top, eV": 1.92}, {"from": "E", "to": "D", "in which": "an atom of Co moves 2.54 Å and the guest moves 1.49 Å", "top, eV": 1.92}, {"from": "D", "to": "C", "in which": "an atom of Si moves 2.72 Å", "top, eV": 1.38}, {"from": "C", "to": "B", "in which": "the guest moves 1.3 Å", "top, eV": 0.62}, {"from": "B", "to": "A", "in which": "an atom of Si moves 2.87 Å", "top, eV": 1.79}]}, "notes_on_the_results": {"doubts": ["The final run for another saddle fell 0.15 eV into another electronic or magnetic state, and the atoms weren't relaxed again.", "A host atom's hop limits the path, and atoms can take wrong sites well under its top. Cycles with two host atoms on wrong sites weren't tried, so the barrier is an upper bound.", "The host's atoms are arranged otherwise in the lowest pair than round the lone vacancy. The other methods take r²SCAN's choice for each, which may itself make their binding energies differ."]}, "run_times": ["r²SCAN relaxation of the perfect supercell, in our DFT code (192 atoms): 121 s on 16 vCPUs (AMD EPYC).", "r²SCAN single points at the full cutoff, on the fine mesh with a search for lower electronic states, and on the coarse mesh, in our DFT code, 8 runs (191 to 192 atoms): 898 to 5,408 s each on 32 vCPUs (AMD EPYC, Intel Xeon).", "single points in PBEsol, RPBE, optB86b-vdW, in our DFT code, 3 runs (191 to 192 atoms): 211 to 315 s each on 8 vCPUs (AMD EPYC).", "relaxations of a reference crystal or molecule in each functional, in our DFT code, 8 runs (1 to 8 atoms): 6 to 29 s each on 8 vCPUs (AMD EPYC, Intel Xeon).", "a search for forms and paths with the learned potential PET-OMat-S 1.0, which only proposes structures (191 atoms): 2,179 s on 8 vCPUs (AMD EPYC).", "a stretch of the search for the lowest path, which is many r²SCAN relaxations and elastic bands, in our DFT code, 6 runs (191 atoms): 813 to 3,777 s each on 16 vCPUs (AMD EPYC, Intel Xeon).", "single points in PBEsol, RPBE, optB86b-vdW, in our DFT code (191 atoms): 201 s on one H100.", "a search for single sites' forms with the learned potential PET-OMat-S 1.0, which only proposes structures, 2 runs (191 to 192 atoms): 115 to 312 s each on 4 vCPUs (AMD EPYC).", "r²SCAN relaxations of one site, in our DFT code, 2 runs (191 to 192 atoms): 101 to 213 s each on 8 vCPUs (AMD EPYC)."]}